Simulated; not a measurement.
{"molecule": "4-CF3C6H4NH2", "what": "How 4-(trifluoromethyl)aniline ionises, takes up an electron and breaks into ions, in the gas", "formula": "C7H6F3N", "smiles": "Nc1ccc(C(F)(F)F)cc1", "about": "Each species is calculated as one molecule in vacuum, in its lowest form found. Molecules are chosen to fill series, and some have never been made.", "series": ["The ions of the anilines 4-XC6H4NH2, in the gas", "Ions by the loss of H from the anilines 4-XC6H4NH2, in the gas", "Ions by the loss of NH2 from the anilines 4-XC6H4NH2, in the gas", "Ions by the loss of all but C6H6N (SMILES Nc1cc[c]cc1) from the anilines 4-XC6H4NH2, in the gas"], "method": {"program": "PySCF 2.15.1, with density fitting. Our own code converges most of its orbitals, by direct minimisation, moves the atoms, and does some of its sums in a faster order.", "structures": "Relaxed in ωB97X-D3(BJ) and def2-TZVP (def2-SVP on C and H past 12 atoms), with core potentials beyond Kr, and with diffuse s and p functions for an anion. Differences of its forces gave the harmonic vibrations. Hirshfeld's charges and spins rest on spherical, spin-restricted Hartree–Fock atoms in their ground configurations, with fractional fillings.", "search": "A neutral's shapes, conformers and spins were searched with the learned potential OrbMol-v2, and then with DFT. Each ion was relaxed in its likely spins, first in def2-SVP, from the neutral's structure, from forms that the potential proposed and, with up to 8 atoms, from stretched and bent ones. It's the lowest form that any start reached, even if its bonds changed. Other isomers weren't searched for, and may lie lower.", "energies": "Differences of single points on those structures, with all electrons and scalar relativity (X2C), in x2c-TZVPPall with diffuse s, p and d functions (on H, x2c-TZVPall with a diffuse s). Each electronic state is the lowest found in ωB97X-D3(BJ), and the other methods start from it. Open shells are unrestricted, and so is a singlet where that was found to lower it. The main method is ωB97M-V, whose VV10 term is added after convergence, and B2GP-PLYP is a double hybrid. Each species has the spin that is lowest in ωB97M-V, unless all three other functionals put another lower. PBE0, and r²SCAN more so, tend to spread a hole or an extra electron too widely, which makes such ions too stable. An anion counts only if it holds its electron, in ωB97M-V and at its own structure, since the energy of one that doesn't depends on the basis.", "shared_terms": "Every method's value includes the same spin–orbit shift, from two-component X2C with Boettger's screening, in a split-valence basis, with 30% exact and 70% non-collinear Slater exchange, whose spin part is scaled where a transition metal's spin would otherwise change. In tests that scaling itself lowered a state by up to 0.14 eV (2% of an ionisation energy), and which states had it isn't recorded. The shift can also miss much of a degenerate level's lowering, which matters most in small radicals of heavy metals. Adiabatic values and thresholds are for 0 K, with the same unscaled zero-point energies. Vertical ones have none. An affinity is positive where the anion lies below the neutral.", "neutrals_whose_search_was_refined_in_PBE0-D3(BJ)_in_dft": ["NH2", "CF3"]}, "checks_against_measurements": ["On 58 measured vertical ionisation energies of main-group molecules (all closed-shell, and mostly halides, hydrides and organics), ωB97M-V is off by a mean of 0.14 eV (1.3%), which passes the limit of 3% that was set beforehand, as do its trends. Its mean signed error is -0.7%, and its largest is 0.64 eV. Its differences between related molecules are 8% off, and 123 of the 123 that are clearly not zero have the right sign. The other methods' mean errors are PBE0-D3(BJ) 2.6% on 58, r²SCAN-D4 3.9% on 58, B2GP-PLYP-D3(BJ) 1.5% on 58, CCSD(T) 0.8% on 57.", "On 34 measured adiabatic ionisation energies of main-group molecules (mostly small hydrides, halides and alkyls, and none of Ga, In, Sn or Zn), ωB97M-V is off by a mean of 0.16 eV (1.6%), which passes the limit of 3% that was set beforehand, as do its trends. Its mean signed error is -1.5%, and its largest is 0.49 eV. Its differences between related molecules are 6% off, and 62 of the 63 that are clearly not zero have the right sign. The other methods' mean errors are PBE0-D3(BJ) 2.0% on 52, r²SCAN-D4 2.6% on 52, B2GP-PLYP-D3(BJ) 1.4% on 52, CCSD(T) 0.7% on 52. Cases that ωB97M-V was probably fitted to don't count for it.", "On 16 measured thresholds of dissociative ionisation (of halomethanes, three hydrides and three carbonyls), ωB97M-V is off by a mean of 0.25 eV (2.1%), which passes the limit of 3% that was set beforehand, as do its trends. Its mean signed error is -2.1%, and its largest is 0.86 eV. Its differences between related molecules are 8% off, and 20 of the 21 that are clearly not zero have the right sign. The other methods' mean errors are PBE0-D3(BJ) 0.8% on 16, r²SCAN-D4 2.1% on 16, B2GP-PLYP-D3(BJ) 4.0% on 16, CCSD(T) 1.0% on 14.", "Vertical affinities and the other thresholds have no check of their own."], "check_of_the_search": "120 of these molecules, of up to 25 atoms, were drawn at random and calculated again from other starts, with twice the search. Of 63 main-group ones, 59 kept their ionisation energies and adiabatic affinity within 0.05 eV (about 0.5% of an ionisation energy), and in 1 a value changed by over 0.2 eV or only one search found the ion. Of 57 with a transition metal, 54 kept their ionisation energies and adiabatic affinity within 0.05 eV (about 0.5% of an ionisation energy), and in none a value changed by over 0.2 eV or only one search found the ion.", "check_in_a_second_code": "Psi4 1.11 repeated ωB97M-V's single points for 56 small molecules drawn at random, from its own first guess and with no search for the electronic state. Of 99 adiabatic ionisation energies and affinities, 88 agree within 0.02 eV (about 0.2% of an ionisation energy, or 1% of an affinity), and 9 differ by over 0.1 eV. In 8 of those Psi4's total energies are the higher, as they would be if it stopped in a higher state. The median difference is 0.3 meV. ", "doubts": ["Some of these results are doubtful; see the notes after them."], "ionisation": {"vertical_ionisation_energy": {"eV": {"ωB97M-V": 8.36, "PBE0-D3(BJ)": 8.27, "r²SCAN-D4": 8.18, "B2GP-PLYP-D3(BJ)": 8.46}, "agreement": "They agree on its sign, and span 0.28 eV (3% of ωB97M-V's).", "of_which_eV": {"spin–orbit": 0.0}}, "adiabatic_ionisation_energy": {"eV": {"ωB97M-V": 8.04, "PBE0-D3(BJ)": 7.96, "r²SCAN-D4": 7.9, "B2GP-PLYP-D3(BJ)": 8.17}, "agreement": "They agree on its sign, and span 0.27 eV (3% of ωB97M-V's).", "of_which_eV": {"zero-point": 0.01, "spin–orbit": 0.0}}, "the_ion's_relaxation_from_the_neutral's_structure_in_ωB97M-V_eV": -0.33, "the_orbital_that_is_emptied_in_ωB97M-V": {"percent_on": {"C 2p": 66, "N 2p": 29}, "rms_radius_Å": 2.1, "without_that_electron_it_is_a": "doublet"}}, "attachment": {"notes": ["At the neutral's structure, 4-CF3C6H4NH2⁻ isn't bound in these calculations, so no vertical affinity is given.", "The lowest form found of 4-CF3C6H4NH2⁻ doesn't hold its electron in ωB97M-V.", "With its dipole of 4.6 D in ωB97M-V, the neutral may hold an electron very weakly at its own structure, farther out than these bases reach."]}, "breaking": {"a_threshold_is": "The least energy that an electron has to bring, for two parts at rest in their lowest forms. An ion can appear later than that, since no barrier or rate of breaking is calculated, and attachment happens only at the molecule's resonances, which aren't calculated either. A negative threshold means that the step gives out energy. To break a bond into neutrals or an ion pair, an electron usually has to excite the molecule first, which can take several eV more than the energy given. Only the breaks that are listed were calculated, and another, such as one within a ligand or the loss of H2 or HX, may need less.", "breaks": [{"parts": [{"species": "C7H6F2N (SMILES Nc1ccc([C](F)F)cc1)", "spins": {"C7H6F2N (SMILES Nc1ccc([C](F)F)cc1)": "doublet", "C7H6F2N⁺ (from the SMILES Nc1ccc([C](F)F)cc1)": "singlet", "C7H6F2N⁻ (from the SMILES Nc1ccc([C](F)F)cc1)": "singlet"}, "in_ωB97M-V_eV": {"adiabatic ionisation energy": 5.94, "adiabatic electron affinity": 0.83}}, {"species": "F", "name": "fluorine atom", "spins": {"F": "doublet", "F⁺": "triplet", "F⁻": "singlet"}, "in_ωB97M-V_eV": {"adiabatic ionisation energy": 17.43, "adiabatic electron affinity": 3.34}}], "thresholds": [{"bond dissociation energy at 0 K": "4-CF3C6H4NH2 → C7H6F2N (SMILES Nc1ccc([C](F)F)cc1) + F", "eV": {"ωB97M-V": 5.15, "PBE0-D3(BJ)": 4.91, "r²SCAN-D4": 4.91, "B2GP-PLYP-D3(BJ)": 5.13}, "agreement": "They agree on its sign, and span 0.24 eV (5% of ωB97M-V's).", "of_which_eV": {"zero-point": -0.15, "spin–orbit": 0.0}}, {"dissociative ionisation": "e⁻ + 4-CF3C6H4NH2 → C7H6F2N⁺ (from the SMILES Nc1ccc([C](F)F)cc1) + F + 2 e⁻", "eV": {"ωB97M-V": 11.09, "PBE0-D3(BJ)": 10.9, "r²SCAN-D4": 10.9, "B2GP-PLYP-D3(BJ)": 10.97}, "agreement": "They agree on its sign, and span 0.19 eV (2% of ωB97M-V's).", "of_which_eV": {"zero-point": -0.05, "spin–orbit": 0.0}, "dissociation_energy_of_4-CF3C6H4NH2⁺_into_these_in_ωB97M-V_eV": 3.05}, {"dissociative ionisation": "e⁻ + 4-CF3C6H4NH2 → C7H6F2N (SMILES Nc1ccc([C](F)F)cc1) + F⁺ + 2 e⁻", "eV": {"ωB97M-V": 22.58, "PBE0-D3(BJ)": 22.34, "r²SCAN-D4": 22.44, "B2GP-PLYP-D3(BJ)": 22.5}, "agreement": "They agree on its sign, and span 0.24 eV (1% of ωB97M-V's).", "of_which_eV": {"zero-point": -0.15, "spin–orbit": 0.0}, "dissociation_energy_of_4-CF3C6H4NH2⁺_into_these_in_ωB97M-V_eV": 14.54}, {"dissociative attachment": "e⁻ + 4-CF3C6H4NH2 → C7H6F2N⁻ (from the SMILES Nc1ccc([C](F)F)cc1) + F", "eV": {"ωB97M-V": 4.32, "PBE0-D3(BJ)": 4.31, "r²SCAN-D4": 4.29, "B2GP-PLYP-D3(BJ)": 4.26}, "agreement": "They agree on its sign, and span 0.06 eV (1% of ωB97M-V's).", "of_which_eV": {"zero-point": -0.22, "spin–orbit": 0.0}}, {"dissociative attachment": "e⁻ + 4-CF3C6H4NH2 → C7H6F2N (SMILES Nc1ccc([C](F)F)cc1) + F⁻", "eV": {"ωB97M-V": 1.82, "PBE0-D3(BJ)": 1.69, "r²SCAN-D4": 1.62, "B2GP-PLYP-D3(BJ)": 1.78}, "agreement": "They agree on its sign, and span 0.20 eV (11% of ωB97M-V's).", "of_which_eV": {"zero-point": -0.15, "spin–orbit": 0.0}}, {"ion pair": "e⁻ + 4-CF3C6H4NH2 → C7H6F2N⁺ (from the SMILES Nc1ccc([C](F)F)cc1) + F⁻ + e⁻", "eV": {"ωB97M-V": 7.76, "PBE0-D3(BJ)": 7.68, "r²SCAN-D4": 7.61, "B2GP-PLYP-D3(BJ)": 7.61}, "agreement": "They agree on its sign, and span 0.15 eV (2% of ωB97M-V's).", "of_which_eV": {"zero-point": -0.05, "spin–orbit": 0.0}}]}, {"parts": [{"species": "C7H5F3N (SMILES [NH]c1ccc(C(F)(F)F)cc1)", "spins": {"C7H5F3N (SMILES [NH]c1ccc(C(F)(F)F)cc1)": "doublet", "C7H5F3N⁺ (from the SMILES [NH]c1ccc(C(F)(F)F)cc1)": "singlet", "C7H5F3N⁻ (from the SMILES [NH]c1ccc(C(F)(F)F)cc1)": "singlet"}, "in_ωB97M-V_eV": {"adiabatic ionisation energy": 8.41, "adiabatic electron affinity": 2.22}}, {"species": "H", "name": "hydrogen atom", "spins": {"H": "doublet", "H⁺": "singlet", "H⁻": "singlet"}, "in_ωB97M-V_eV": {"adiabatic ionisation energy": 13.45, "adiabatic electron affinity": 0.76}}], "thresholds": [{"bond dissociation energy at 0 K": "4-CF3C6H4NH2 → C7H5F3N (SMILES [NH]c1ccc(C(F)(F)F)cc1) + H", "eV": {"ωB97M-V": 3.99, "PBE0-D3(BJ)": 3.88, "r²SCAN-D4": 3.81, "B2GP-PLYP-D3(BJ)": 4.1}, "agreement": "They agree on its sign, and span 0.29 eV (7% of ωB97M-V's).", "of_which_eV": {"zero-point": -0.37, "spin–orbit": 0.0}}, {"dissociative ionisation": "e⁻ + 4-CF3C6H4NH2 → C7H5F3N⁺ (from the SMILES [NH]c1ccc(C(F)(F)F)cc1) + H + 2 e⁻", "eV": {"ωB97M-V": 12.4, "PBE0-D3(BJ)": 12.4, "r²SCAN-D4": 12.36, "B2GP-PLYP-D3(BJ)": 12.33}, "agreement": "They agree on its sign, and span 0.07 eV (1% of ωB97M-V's).", "of_which_eV": {"zero-point": -0.33, "spin–orbit": 0.0}, "dissociation_energy_of_4-CF3C6H4NH2⁺_into_these_in_ωB97M-V_eV": 4.37}, {"dissociative ionisation": "e⁻ + 4-CF3C6H4NH2 → C7H5F3N (SMILES [NH]c1ccc(C(F)(F)F)cc1) + H⁺ + 2 e⁻", "eV": {"ωB97M-V": 17.44, "PBE0-D3(BJ)": 17.52, "r²SCAN-D4": 17.41, "B2GP-PLYP-D3(BJ)": 17.68}, "agreement": "They agree on its sign, and span 0.27 eV (2% of ωB97M-V's).", "of_which_eV": {"zero-point": -0.37, "spin–orbit": 0.0}, "dissociation_energy_of_4-CF3C6H4NH2⁺_into_these_in_ωB97M-V_eV": 9.41}, {"dissociative attachment": "e⁻ + 4-CF3C6H4NH2 → C7H5F3N⁻ (from the SMILES [NH]c1ccc(C(F)(F)F)cc1) + H", "eV": {"ωB97M-V": 1.77, "PBE0-D3(BJ)": 1.72, "r²SCAN-D4": 1.64, "B2GP-PLYP-D3(BJ)": 1.7}, "agreement": "They agree on its sign, and span 0.13 eV (7% of ωB97M-V's).", "of_which_eV": {"zero-point": -0.39, "spin–orbit": 0.0}}, {"dissociative attachment": "e⁻ + 4-CF3C6H4NH2 → C7H5F3N (SMILES [NH]c1ccc(C(F)(F)F)cc1) + H⁻", "eV": {"ωB97M-V": 3.23, "PBE0-D3(BJ)": 3.3, "r²SCAN-D4": 3.13, "B2GP-PLYP-D3(BJ)": 3.59}, "agreement": "They agree on its sign, and span 0.46 eV (14% of ωB97M-V's).", "of_which_eV": {"zero-point": -0.37, "spin–orbit": 0.0}}, {"ion pair": "e⁻ + 4-CF3C6H4NH2 → C7H5F3N⁺ (from the SMILES [NH]c1ccc(C(F)(F)F)cc1) + H⁻ + e⁻", "eV": {"ωB97M-V": 11.64, "PBE0-D3(BJ)": 11.82, "r²SCAN-D4": 11.69, "B2GP-PLYP-D3(BJ)": 11.82}, "agreement": "They agree on its sign, and span 0.18 eV (2% of ωB97M-V's).", "of_which_eV": {"zero-point": -0.33, "spin–orbit": 0.0}}]}, {"parts": [{"species": "C7H4F3 (SMILES FC(F)(F)c1cc[c]cc1)", "spins": {"C7H4F3 (SMILES FC(F)(F)c1cc[c]cc1)": "doublet", "C7H4F3⁺ (from the SMILES FC(F)(F)c1cc[c]cc1)": "singlet", "C7H4F3⁻ (from the SMILES FC(F)(F)c1cc[c]cc1)": "singlet"}, "in_ωB97M-V_eV": {"adiabatic ionisation energy": 8.53, "adiabatic electron affinity": 1.64}}, {"species": "NH2", "name": "amino radical", "spins": {"NH2": "doublet", "NH2⁺": "triplet", "NH2⁻": "singlet"}, "in_ωB97M-V_eV": {"adiabatic ionisation energy": 11.11, "adiabatic electron affinity": 0.67}}], "thresholds": [{"bond dissociation energy at 0 K": "4-CF3C6H4NH2 → C7H4F3 (SMILES FC(F)(F)c1cc[c]cc1) + NH2", "eV": {"ωB97M-V": 4.59, "PBE0-D3(BJ)": 4.52, "r²SCAN-D4": 4.28, "B2GP-PLYP-D3(BJ)": 4.53}, "agreement": "They agree on its sign, and span 0.31 eV (7% of ωB97M-V's).", "of_which_eV": {"zero-point": -0.29, "spin–orbit": 0.0}}, {"dissociative ionisation": "e⁻ + 4-CF3C6H4NH2 → C7H4F3⁺ (from the SMILES FC(F)(F)c1cc[c]cc1) + NH2 + 2 e⁻", "eV": {"ωB97M-V": 13.12, "PBE0-D3(BJ)": 13.21, "r²SCAN-D4": 12.98, "B2GP-PLYP-D3(BJ)": 13.15}, "agreement": "They agree on its sign, and span 0.23 eV (2% of ωB97M-V's).", "of_which_eV": {"zero-point": -0.35, "spin–orbit": 0.0}, "dissociation_energy_of_4-CF3C6H4NH2⁺_into_these_in_ωB97M-V_eV": 5.09}, {"dissociative ionisation": "e⁻ + 4-CF3C6H4NH2 → C7H4F3 (SMILES FC(F)(F)c1cc[c]cc1) + NH2⁺ + 2 e⁻", "eV": {"ωB97M-V": 15.7, "PBE0-D3(BJ)": 15.61, "r²SCAN-D4": 15.37, "B2GP-PLYP-D3(BJ)": 15.61}, "agreement": "They agree on its sign, and span 0.33 eV (2% of ωB97M-V's).", "of_which_eV": {"zero-point": -0.35, "spin–orbit": 0.0}, "dissociation_energy_of_4-CF3C6H4NH2⁺_into_these_in_ωB97M-V_eV": 7.66}, {"dissociative attachment": "e⁻ + 4-CF3C6H4NH2 → C7H4F3⁻ (from the SMILES FC(F)(F)c1cc[c]cc1) + NH2", "eV": {"ωB97M-V": 2.96, "PBE0-D3(BJ)": 3.1, "r²SCAN-D4": 2.92, "B2GP-PLYP-D3(BJ)": 2.95}, "agreement": "They agree on its sign, and span 0.18 eV (6% of ωB97M-V's).", "of_which_eV": {"zero-point": -0.34, "spin–orbit": 0.0}}, {"dissociative attachment": "e⁻ + 4-CF3C6H4NH2 → C7H4F3 (SMILES FC(F)(F)c1cc[c]cc1) + NH2⁻", "eV": {"ωB97M-V": 3.92, "PBE0-D3(BJ)": 3.98, "r²SCAN-D4": 3.75, "B2GP-PLYP-D3(BJ)": 3.89}, "agreement": "They agree on its sign, and span 0.23 eV (6% of ωB97M-V's).", "of_which_eV": {"zero-point": -0.3, "spin–orbit": 0.0}}, {"ion pair": "e⁻ + 4-CF3C6H4NH2 → C7H4F3⁺ (from the SMILES FC(F)(F)c1cc[c]cc1) + NH2⁻ + e⁻", "eV": {"ωB97M-V": 12.45, "PBE0-D3(BJ)": 12.67, "r²SCAN-D4": 12.44, "B2GP-PLYP-D3(BJ)": 12.5}, "agreement": "They agree on its sign, and span 0.23 eV (2% of ωB97M-V's).", "of_which_eV": {"zero-point": -0.36, "spin–orbit": 0.0}}]}, {"parts": [{"species": "C6H6N (SMILES Nc1cc[c]cc1)", "spins": {"C6H6N (SMILES Nc1cc[c]cc1)": "doublet", "C6H6N⁺ (from the SMILES Nc1cc[c]cc1)": "triplet", "C6H6N⁻ (from the SMILES Nc1cc[c]cc1)": "singlet"}, "in_ωB97M-V_eV": {"adiabatic ionisation energy": 7.54, "adiabatic electron affinity": 1.03}}, {"species": "CF3", "name": "trifluoromethyl radical", "spins": {"CF3": "doublet", "CF3⁺": "singlet", "CF3⁻": "singlet"}, "in_ωB97M-V_eV": {"adiabatic ionisation energy": 8.91, "adiabatic electron affinity": 1.84}}], "thresholds": [{"bond dissociation energy at 0 K": "4-CF3C6H4NH2 → C6H6N (SMILES Nc1cc[c]cc1) + CF3", "eV": {"ωB97M-V": 4.95, "PBE0-D3(BJ)": 4.69, "r²SCAN-D4": 4.5, "B2GP-PLYP-D3(BJ)": 4.82}, "agreement": "They agree on its sign, and span 0.45 eV (9% of ωB97M-V's).", "of_which_eV": {"zero-point": -0.16, "spin–orbit": 0.0}}, {"dissociative ionisation": "e⁻ + 4-CF3C6H4NH2 → C6H6N⁺ (from the SMILES Nc1cc[c]cc1) + CF3 + 2 e⁻", "eV": {"ωB97M-V": 12.49, "PBE0-D3(BJ)": 12.19, "r²SCAN-D4": 11.97, "B2GP-PLYP-D3(BJ)": 12.47}, "agreement": "They agree on its sign, and span 0.52 eV (4% of ωB97M-V's).", "of_which_eV": {"zero-point": -0.15, "spin–orbit": 0.0}, "dissociation_energy_of_4-CF3C6H4NH2⁺_into_these_in_ωB97M-V_eV": 4.45}, {"dissociative ionisation": "e⁻ + 4-CF3C6H4NH2 → C6H6N (SMILES Nc1cc[c]cc1) + CF3⁺ + 2 e⁻", "eV": {"ωB97M-V": 13.86, "PBE0-D3(BJ)": 13.77, "r²SCAN-D4": 13.62, "B2GP-PLYP-D3(BJ)": 13.89}, "agreement": "They agree on its sign, and span 0.27 eV (2% of ωB97M-V's).", "of_which_eV": {"zero-point": -0.1, "spin–orbit": 0.0}, "dissociation_energy_of_4-CF3C6H4NH2⁺_into_these_in_ωB97M-V_eV": 5.82}, {"dissociative attachment": "e⁻ + 4-CF3C6H4NH2 → C6H6N⁻ (from the SMILES Nc1cc[c]cc1) + CF3", "eV": {"ωB97M-V": 3.92, "PBE0-D3(BJ)": 3.88, "r²SCAN-D4": 3.74, "B2GP-PLYP-D3(BJ)": 3.84}, "agreement": "They agree on its sign, and span 0.18 eV (5% of ωB97M-V's).", "of_which_eV": {"zero-point": -0.21, "spin–orbit": 0.0}}, {"dissociative attachment": "e⁻ + 4-CF3C6H4NH2 → C6H6N (SMILES Nc1cc[c]cc1) + CF3⁻", "eV": {"ωB97M-V": 3.11, "PBE0-D3(BJ)": 3.19, "r²SCAN-D4": 3.0, "B2GP-PLYP-D3(BJ)": 3.17}, "agreement": "They agree on its sign, and span 0.19 eV (6% of ωB97M-V's).", "of_which_eV": {"zero-point": -0.24, "spin–orbit": 0.0}}, {"ion pair": "e⁻ + 4-CF3C6H4NH2 → C6H6N⁺ (from the SMILES Nc1cc[c]cc1) + CF3⁻ + e⁻", "eV": {"ωB97M-V": 10.66, "PBE0-D3(BJ)": 10.69, "r²SCAN-D4": 10.47, "B2GP-PLYP-D3(BJ)": 10.82}, "agreement": "They agree on its sign, and span 0.35 eV (3% of ωB97M-V's).", "of_which_eV": {"zero-point": -0.22, "spin–orbit": 0.0}}]}], "notes": ["In ωB97M-V the lowest dissociative ionisation here is e⁻ + 4-CF3C6H4NH2 → C7H6F2N⁺ (from the SMILES Nc1ccc([C](F)F)cc1) + F + 2 e⁻, at 11.09 eV. It's the lowest in the other methods too.", "In ωB97M-V the lowest dissociative attachment here is e⁻ + 4-CF3C6H4NH2 → C7H5F3N⁻ (from the SMILES [NH]c1ccc(C(F)(F)F)cc1) + H, at 1.77 eV. Another is lower in PBE0-D3(BJ) and r²SCAN-D4."]}, "structures": [{"species": "4-CF3C6H4NH2", "spin": "singlet", "starts_relaxed": {"by the learned potential": 24, "by DFT": 1}, "in_ωB97X-D3(BJ)": {"parts": [{"part": "NH2", "count": 1, "distances_Å": {"N–H": [1.007, 1.007]}, "Hirshfeld_charge_e": 0.07}, {"part": "C", "count": 1, "distances_Å": {"N–C": 1.388}, "Hirshfeld_charge_e": 0.05}, {"part": "CH", "count": 1, "distances_Å": {"C–C": 1.405, "C–H": 1.094}, "Hirshfeld_charge_e": -0.01}, {"part": "CH", "count": 2, "distances_Å": {"C–C": 1.39, "C–H": 1.092}, "Hirshfeld_charge_e": 0.02}, {"part": "C", "count": 1, "distances_Å": {"C–C": [1.397, 1.504]}, "Hirshfeld_charge_e": -0.07}, {"part": "C", "count": 1, "Hirshfeld_charge_e": 0.23}, {"part": "F", "count": 3, "distances_Å": {"C–F": 1.35}, "Hirshfeld_charge_e": -0.09}, {"part": "CH", "count": 1, "distances_Å": {"C–C": [1.389, 1.406], "C–H": 1.094}, "Hirshfeld_charge_e": -0.01}], "zero_point_energy_eV": 3.356, "atoms_Å": "N 0.000 0.000 0.000; C -1.375 0.041 -0.183; C -2.123 1.148 0.254; C -3.506 1.166 0.112; C -4.173 0.082 -0.464; C -5.664 0.114 -0.663; F -6.275 0.962 0.190; F -6.004 0.512 -1.913; F -6.225 -1.103 -0.487; C -3.435 -1.022 -0.902; C -2.053 -1.046 -0.763; H 0.464 0.884 0.132; H 0.514 -0.644 -0.579; H -1.611 1.998 0.713; H -4.074 2.032 0.459; H -3.948 -1.876 -1.353; H -1.485 -1.918 -1.101"}}, {"species": "4-CF3C6H4NH2⁺", "spin": "doublet", "⟨S²⟩_in_ωB97M-V": 0.79, "starts_relaxed": {"by the learned potential": 40, "by DFT": 2}, "in_ωB97X-D3(BJ)": {"parts": [{"part": "NH2", "count": 1, "distances_Å": {"N–H": [1.013, 1.013]}, "Hirshfeld_charge_e": 0.37, "Hirshfeld_spin": 0.3}, {"part": "C", "count": 1, "distances_Å": {"N–C": 1.325}, "Hirshfeld_charge_e": 0.12, "Hirshfeld_spin": 0.11}, {"part": "CH", "count": 1, "distances_Å": {"C–C": 1.44, "C–H": 1.093}, "Hirshfeld_charge_e": 0.1, "Hirshfeld_spin": 0.17}, {"part": "CH", "count": 1, "distances_Å": {"C–C": 1.37, "C–H": 1.093}, "Hirshfeld_charge_e": 0.1, "Hirshfeld_spin": -0.05}, {"part": "C", "count": 1, "distances_Å": {"C–C": [1.419, 1.526]}, "Hirshfeld_charge_e": 0.04, "Hirshfeld_spin": 0.28}, {"part": "C", "count": 1, "Hirshfeld_charge_e": 0.25, "Hirshfeld_spin": 0.02}, {"part": "F", "count": 3, "distances_Å": {"C–F": 1.34}, "Hirshfeld_charge_e": -0.07, "Hirshfeld_spin": 0.01}, {"part": "CH", "count": 1, "distances_Å": {"C–C": 1.413, "C–H": 1.092}, "Hirshfeld_charge_e": 0.09, "Hirshfeld_spin": -0.05}, {"part": "CH", "count": 1, "distances_Å": {"C–C": [1.374, 1.439], "C–H": 1.093}, "Hirshfeld_charge_e": 0.11, "Hirshfeld_spin": 0.19}], "zero_point_energy_eV": 3.367, "atoms_Å": "N 0.000 0.000 0.000; C -1.319 0.021 -0.131; C -2.052 1.228 0.148; C -3.415 1.234 0.008; C -4.091 0.057 -0.407; C -5.611 0.110 -0.526; F -6.149 0.286 0.689; F -5.970 1.143 -1.300; F -6.102 -1.013 -1.053; C -3.385 -1.135 -0.684; C -2.018 -1.165 -0.552; H 0.537 -0.838 -0.190; H 0.515 0.821 0.294; H -1.513 2.125 0.466; H -3.988 2.142 0.213; H -3.930 -2.027 -1.002; H -1.452 -2.077 -0.762"}}], "notes_on_the_results": {"doubts": ["In the reference determinant of B2GP-PLYP-D3(BJ), C7H6F2N (SMILES Nc1ccc([C](F)F)cc1) is a mixture of spins (⟨S²⟩ is 0.91, against 0.75 for a pure doublet), which makes B2GP-PLYP-D3(BJ) less sure.", "In the reference determinant of B2GP-PLYP-D3(BJ), C7H5F3N (SMILES [NH]c1ccc(C(F)(F)F)cc1) is a mixture of spins (⟨S²⟩ is 0.99, against 0.75 for a pure doublet), which makes B2GP-PLYP-D3(BJ) less sure."]}, "run_times": ["search over shapes, conformers and spins, with the learned potential OrbMol-v2, 5 runs (13 to 17 atoms): 24 to 54 s each on 4 vCPUs (AMD EPYC).", "ωB97X-D3(BJ) relaxations of a neutral species, with its vibrations, and its single points in four functionals and with spin–orbit coupling, and its ions at that structure, its Hartree–Fock orbitals and its dipole in small fields, in PySCF, 5 runs (13 to 17 atoms): 480 to 1,376 s each on 8 vCPUs (AMD EPYC, Intel Xeon).", "search over the ions' shapes, conformers and spins, with the learned potential OrbMol-v2, 7 runs (3 to 17 atoms): 16 to 169 s each on 4 vCPUs (AMD EPYC).", "ωB97X-D3(BJ) relaxations of a cation, with its vibrations, and its single points in four functionals and with spin–orbit coupling, in PySCF, 5 runs (13 to 17 atoms): 309 to 803 s each on 8 vCPUs (AMD EPYC).", "ωB97X-D3(BJ) relaxations of an anion, in PySCF (17 atoms): 1,196 s on 8 vCPUs (AMD EPYC).", "ωB97X-D3(BJ) relaxations of an anion, with its vibrations, and its single points in four functionals and with spin–orbit coupling, in PySCF, 4 runs (13 to 16 atoms): 498 to 1,365 s each on 8 vCPUs (AMD EPYC, Intel Xeon).", "ωB97X-D3(BJ) relaxations of a neutral species, with its vibrations, and its single points in four functionals and with spin–orbit coupling, and its ions at that structure, its Hartree–Fock orbitals and its dipole in small fields, in PySCF, 4 runs (1 to 4 atoms): 6 to 141 s each on 4 vCPUs (AMD EPYC).", "ωB97X-D3(BJ) relaxations of a cation, with its vibrations, and its single points in four functionals and with spin–orbit coupling, in PySCF, 4 runs (1 to 4 atoms): 4 to 104 s each on 4 vCPUs (AMD EPYC).", "ωB97X-D3(BJ) relaxations of an anion, with its vibrations, and its single points in four functionals and with spin–orbit coupling, in PySCF, 4 runs (1 to 4 atoms): 4 to 121 s each on 4 vCPUs (AMD EPYC)."]}